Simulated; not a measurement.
{"series": "Al(C2H5)2(EtCp)* → Al(C2H5)(EtCp)* + C2H5* (EtCp is ethylcyclopentadienyl, C7H9), on the clean faces of conductors", "what_changes": "the face", "about": "These values are gathered from the members' own records, and the series may have further members that aren't given here. A pair of members is compared in the methods that have both. The methods disagree on it if two put it in opposite orders, each by more than any stated margin, and it's otherwise too close to tell if one is within that margin. Signs are counted likewise. A percentage is null where the mean size is within the margin. Agreement between methods doesn't show that they're right.", "quantities": [{"quantity": "the reaction's energy, in eV", "methods_and_checks": ["Plane-wave PAW DFT. rev-vdW-DF2 made the structures and vibrations, from starts that learned potentials proposed, and r²SCAN+rVV10, optB88-vdW and RPBE are single points on those structures. optB88-vdW is close kin to rev-vdW-DF2, so their agreement shows little, and RPBE has no dispersion, so it binds large fragments too weakly. A star marks what is adsorbed. Each fragment is alone in its cell on a clean face, where a film that grows is crowded and rough. Energies are electronic, with no zero-point energy unless they say so. Against 9 binding energies of H, O and small molecules on Ru, Rh and Ir, derived from measurements, the mean absolute error was 0.33 eV (29% of the mean size) in rev-vdW-DF2, 0.49 (43%) in r²SCAN+rVV10, 0.33 (29%) in optB88-vdW and 0.29 (25%) in RPBE. In rev-vdW-DF2, all of them were too strong. RPBE's error is mostly that of NH₃ and two alkanes, which it binds too weakly or not at all. In rev-vdW-DF2, 7 differences between them of over 0.2 eV (0.61 on average) were 25% off, and 100% had the right sign. So rev-vdW-DF2 missed our pass mark (0.2 eV and 25%, with differences under 50% off and 85% right in sign). Trends between faces are barely tested. No measured case had a halogen, a precursor or a large ligand, or was on Mo or a compound. In all 26 whole reactions that were checked against tabulated enthalpies (of metal halides, carbonyls and RuO₄), all four methods put the way from the gaseous precursor to the film too far uphill, by a mean 1.6 to 1.9 eV a molecule (47% to 57% of the mean size). Their spread doesn't show this error, and how it's shared among the steps is unknown."], "members": [{"member": "CoAl(110)", "note": "Al(C2H5)2(EtCp)* has a ring that lies on the slab, and holds its Al by only one carbon, so it's well on the way to splitting. Al(C2H5)(EtCp)* had the program's warning on its electronic state: unconfirmed nonmagnetic state. Al(C2H5)(EtCp)* has a ring that lies on the slab, and holds its Al by only one carbon, so it's well on the way to splitting.", "rev-vdW-DF2": -0.4, "r²SCAN+rVV10": -0.5, "optB88-vdW": -0.3, "RPBE": -0.43}, {"member": "IrAl(110)", "note": "Al(C2H5)2(EtCp)* has a ring that lies on the slab, and holds its Al by only one carbon, so it's well on the way to splitting. Al(C2H5)(EtCp)* has a ring that lies on the slab, and holds its Al by only one carbon, so it's well on the way to splitting.", "rev-vdW-DF2": -0.23, "r²SCAN+rVV10": -0.18, "optB88-vdW": -0.23, "RPBE": -0.46}, {"member": "NiAl(100)", "note": "Al(C2H5)2(EtCp)* has a ring that lies on the slab, and holds its Al by only one carbon, so it's well on the way to splitting. Al(C2H5)(EtCp)* has a ring that lies on the slab, and holds its Al by only one carbon, so it's well on the way to splitting.", "rev-vdW-DF2": -0.35, "r²SCAN+rVV10": -0.25, "optB88-vdW": -0.37, "RPBE": -0.52}, {"member": "NiAl(110)", "note": "Al(C2H5)2(EtCp)* is 0.21 eV higher in rev-vdW-DF2 in the lowest pose found with no bond past the usual limit.", "rev-vdW-DF2": 0.08, "r²SCAN+rVV10": 0.25, "optB88-vdW": -0.06, "RPBE": -0.23}, {"member": "Ni₂Al₃(10-11)", "note": "Al(C2H5)2(EtCp)* has a ring that lies on the slab, and holds its Al by only one carbon, so it's well on the way to splitting. Al(C2H5)(EtCp)* has a ring that lies on the slab, and holds its Al by only one carbon, so it's well on the way to splitting.", "rev-vdW-DF2": -0.5, "r²SCAN+rVV10": -0.51, "optB88-vdW": -0.5, "RPBE": -0.61}, {"member": "RuAl(100)", "note": "Al(C2H5)2(EtCp)* has a ring that lies on the slab, and holds its Al by only one carbon, so it's well on the way to splitting.", "rev-vdW-DF2": 0.15, "r²SCAN+rVV10": 0.21, "optB88-vdW": 0.18, "RPBE": -0.11}, {"member": "RuAl(110)", "note": "Al(C2H5)2(EtCp)* has a ring that lies on the slab, and holds its Al by only one carbon, so it's well on the way to splitting. Al(C2H5)(EtCp)* has a ring that lies on the slab, and holds its Al by only one carbon, so it's well on the way to splitting.", "rev-vdW-DF2": -0.24, "r²SCAN+rVV10": -0.26, "optB88-vdW": -0.12, "RPBE": -0.42}], "agreement": {"margin": 0.05, "all methods but RPBE": {"on_each_member's_sign": {"agree": 6, "disagree": 1}, "on_each_pair's_order": {"agree": 16, "disagree": 2, "too_close_to_tell": 3}}, "all methods": {"on_each_member's_sign": {"agree": 5, "disagree": 2}, "on_each_pair's_order": {"agree": 14, "disagree": 2, "too_close_to_tell": 5}}, "r²SCAN+rVV10 against rev-vdW-DF2": {"on_each_member's_sign": {"agree": 7, "disagree": 0}, "on_each_pair's_order": {"agree": 16, "disagree": 0, "too_close_to_tell": 5}, "mean_difference": 0.0357, "mean_absolute_difference_as_percent_of_the_mean_size": 26.2, "mean_absolute_difference_in_changes_between_members_as_percent_of_their_mean_size": 37.0}, "optB88-vdW against rev-vdW-DF2": {"on_each_member's_sign": {"agree": 6, "disagree": 1}, "on_each_pair's_order": {"agree": 19, "disagree": 0, "too_close_to_tell": 2}, "mean_difference": 0.0129, "mean_absolute_difference_as_percent_of_the_mean_size": 21.0, "mean_absolute_difference_in_changes_between_members_as_percent_of_their_mean_size": 34.7}, "RPBE against rev-vdW-DF2": {"on_each_member's_sign": {"agree": 5, "disagree": 2}, "on_each_pair's_order": {"agree": 17, "disagree": 0, "too_close_to_tell": 4}, "mean_difference": -0.184, "mean_absolute_difference_as_percent_of_the_mean_size": 66.2, "mean_absolute_difference_in_changes_between_members_as_percent_of_their_mean_size": 39.6}}}, {"quantity": "the barrier, as the rise from the reactants to the highest of them, the top and the products, in eV", "methods_and_checks": ["Plane-wave PAW DFT. rev-vdW-DF2 made the structures and vibrations, from starts that learned potentials proposed, and r²SCAN+rVV10, optB88-vdW and RPBE are single points on those structures. optB88-vdW is close kin to rev-vdW-DF2, so their agreement shows little, and RPBE has no dispersion, so it binds large fragments too weakly. A star marks what is adsorbed. Each fragment is alone in its cell on a clean face, where a film that grows is crowded and rough. Energies are electronic, with no zero-point energy unless they say so. Against 15 barriers of small molecules on Ru, Rh, Ir and NiAl, derived from measurements (three are those of functionals that match molecular beams, one of them RPBE), the mean absolute error was 0.41 eV (46% of the mean size) in rev-vdW-DF2, 0.50 (55%) in r²SCAN+rVV10, 0.35 (39%) in optB88-vdW and 0.16 (18%) in RPBE. On average rev-vdW-DF2 put the 7 from the gas 0.56 eV (77%) too low, the 5 splittings on the surface 0.29 eV (31%) too low and the 3 recombinations 0.28 eV (22%) too high. In rev-vdW-DF2, 29 differences between them of over 0.2 eV (0.87 on average) were 58% off, and 86% had the right sign. So rev-vdW-DF2 missed our pass mark (0.2 eV and 25%, with differences under 50% off and 85% right in sign). RPBE met it. Trends between faces are barely tested. No measured case had a halogen, a precursor or a large ligand, or was on Mo or a silicide. In all 26 whole reactions that were checked against tabulated enthalpies (of metal halides, carbonyls and RuO₄), all four methods put the way from the gaseous precursor to the film too far uphill, by a mean 1.6 to 1.9 eV a molecule (47% to 57% of the mean size). Their spread doesn't show this error, and how it's shared among the steps is unknown."], "members": [{"member": "CoAl(110)", "note": "Al(C2H5)2(EtCp)* has a ring that lies on the slab, and holds its Al by only one carbon, so it's well on the way to splitting. Al(C2H5)(EtCp)* had the program's warning on its electronic state: unconfirmed nonmagnetic state. Al(C2H5)(EtCp)* has a ring that lies on the slab, and holds its Al by only one carbon, so it's well on the way to splitting.", "rev-vdW-DF2": 0.02, "r²SCAN+rVV10": 0.03, "optB88-vdW": 0.05, "RPBE": 0.04}, {"member": "IrAl(110)", "note": "Al(C2H5)2(EtCp)* has a ring that lies on the slab, and holds its Al by only one carbon, so it's well on the way to splitting. Al(C2H5)(EtCp)* has a ring that lies on the slab, and holds its Al by only one carbon, so it's well on the way to splitting.", "rev-vdW-DF2": 0.52, "r²SCAN+rVV10": 0.49, "optB88-vdW": 0.58, "RPBE": 0.47}, {"member": "NiAl(100)", "note": "Al(C2H5)2(EtCp)* has a ring that lies on the slab, and holds its Al by only one carbon, so it's well on the way to splitting. Al(C2H5)(EtCp)* has a ring that lies on the slab, and holds its Al by only one carbon, so it's well on the way to splitting.", "r²SCAN+rVV10": 0.58, "RPBE": 0.61}, {"member": "NiAl(110)", "note": "Al(C2H5)2(EtCp)* is 0.21 eV higher in rev-vdW-DF2 in the lowest pose found with no bond past the usual limit. ", "rev-vdW-DF2": 0.23, "r²SCAN+rVV10": 0.39, "optB88-vdW": 0.06, "RPBE": 0.15}, {"member": "Ni₂Al₃(10-11)", "note": "Al(C2H5)2(EtCp)* has a ring that lies on the slab, and holds its Al by only one carbon, so it's well on the way to splitting. Al(C2H5)(EtCp)* has a ring that lies on the slab, and holds its Al by only one carbon, so it's well on the way to splitting.", "r²SCAN+rVV10": 0.83, "RPBE": 0.86}, {"member": "RuAl(100)", "note": "Al(C2H5)2(EtCp)* has a ring that lies on the slab, and holds its Al by only one carbon, so it's well on the way to splitting.", "rev-vdW-DF2": 0.77, "r²SCAN+rVV10": 0.86, "optB88-vdW": 0.75, "RPBE": 0.72}, {"member": "RuAl(110)", "note": "Al(C2H5)2(EtCp)* has a ring that lies on the slab, and holds its Al by only one carbon, so it's well on the way to splitting. Al(C2H5)(EtCp)* has a ring that lies on the slab, and holds its Al by only one carbon, so it's well on the way to splitting.", "rev-vdW-DF2": 0.1, "r²SCAN+rVV10": 0.23, "optB88-vdW": 0.08, "RPBE": 0.0}]}]}